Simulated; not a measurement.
{"formula": "Zn2SnSiAs4", "space_group": "I-42m", "property": "electric field gradients and quadrupole couplings", "method": {"name": "r²SCAN", "program": "dft", "known_error": "In our tests on 74 crystals, 83 quadrupole couplings of various elements lay typically 10% from the measured ones, and within 25% four times in five, though small ones can be far off."}, "notes": ["The gradients are for atoms at rest. Vzz is the tensor's principal value of largest size. A coupling is the size of eQVzz/h, for the isotope's tabulated quadrupole moment Q (Stone, IAEA, INDC(NDS)-0833, 2021).", "Spin–orbit coupling is left out, which can move the gradients at and beside Sn. In our tests it moved some heavy elements' by next to nothing, and Bi's in Bi₂Se₃ by over half."], "caution": "The crystal's structure or ground state is in some doubt; see the notes after the results.", "values": {"sites": {"Zn": {"Vzz_1e21_V_per_m2": -0.41, "asymmetry": 0.0, "isotope": "67Zn", "quadrupole_coupling_size_MHz": 1.2, "highest_NQR_line_MHz": 0.361}, "Sn": {"Vzz_1e21_V_per_m2": 2.48, "asymmetry": 0.0}, "Si": {"Vzz_1e21_V_per_m2": -0.39, "asymmetry": 0.0}, "As": {"Vzz_1e21_V_per_m2": -17.6, "asymmetry": 0.72, "Vzz_axis": "at right angles to c", "isotope": "75As", "quadrupole_coupling_size_MHz": 132, "highest_NQR_line_MHz": 71.7}}}, "structure": {"cell": {"a": 5.702, "c": 11.432}, "sites": [["Zn", "4d", 0, 0.5, 0.25], ["Sn", "2a", 0, 0, 0], ["Si", "2b", 0, 0, 0.5], ["As", "8i", 0.2297, 0.2297, 0.3697]], "relaxed_in": "r²SCAN", "starting_structure": "a calculated one from the Alexandria database"}, "ground_state": {"method": "r²SCAN", "program": "dft", "energy_above_hull_meV_per_atom": 15, "magnetic_order": "none"}, "notes_on_the_results": {"notes": ["By Löwdin's projections, As's p orbital along the axis of Vzz holds 1.61 electrons, and the two across it 1.21 each on average. These counts move charge from anions to cations, so they compare only between sites with like neighbours, and to about 0.03 electron. In our tests such counts followed large changes of a gradient, but not always those of about 10%.", "The remaining notes are on the crystal's structure and ground state.", "In r²SCAN, a gap as narrow as this crystal's is often half the real one, or less."]}, "run_times": {"this_property": ["r²SCAN single point with electric field gradients (8 atoms, 200 k-points): 11 s on 4 vCPUs (AMD EPYC).", "r²SCAN single point (8 atoms, 200 k-points): 14 s on 4 vCPUs (AMD EPYC).", "Together these used 1.7 vCPU-minutes."]}}